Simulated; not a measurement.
{"formula": "BaPbCu2F8", "space_group": "I422", "property": "altermagnetism and spin splitting", "method": {"name": "r²SCAN+U (U = 3 eV on Cu)", "program": "dft", "known_error": "Its classing of a given order agreed with a second analysis for all 137 antiferromagnets in our tests, so it is as sure as the calculated order and structure."}, "notes": ["These values belong to the calculated collinear order, which may well not be the real one, and another order would have others.", "The values leave out spin–orbit coupling.", "The remaining notes are on the crystal's structure and ground state.", "In our tests on five chlorides and bromides, the gap in r²SCAN with a U was up to 1.5 eV too narrow. We have tested no fluoride, whose gap may be several eV too narrow.", "r²SCAN+U can choose the wrong magnetic order, or give one to a crystal that really has none.", "Where Cu is beyond divalent, the gap and the moments can be false: r²SCAN with a U gave both to LaCuO₃, whose films are paramagnetic metals (Wang et al., arXiv:2504.07369, 2025)."], "caution": "Some of these results are doubtful; see the notes after them.", "values": {"is_altermagnet": false, "largest_spin_moment_within_a_sphere_μB": 0.78, "best_other_order_less_best_altermagnet_meV_per_magnetic_atom": -0.3}, "structure": {"cell": {"a": 5.845, "c": 10.883}, "sites": [["Ba", "2a", 0, 0, 0], ["Pb", "2b", 0, 0, 0.5], ["Cu", "4d", 0, 0.5, 0.25], ["F", "16k", 0.1566, 0.3276, 0.3708]], "relaxed_in": "r²SCAN+U (U = 3 eV on Cu)", "starting_structure": "a calculated one, made by putting other elements into a structure from the Materials Project or the Crystallography Open Database and relaxing it with the learned potential PET-OMat"}, "ground_state": {"method": "r²SCAN+U", "program": "dft", "energy_above_hull_meV_per_atom": 21, "magnetic_order": "antiferromagnetic", "kind_of_order_is_decided_in_this_method": false}, "notes_on_the_results": {"notes": ["In the calculated order, spins are parallel out to 4.13 Å, and opposed in all of the Cu–Cu pairs at 5.44 Å and in none at 5.85 Å. The real crystal's pattern can be another.", "It isn't an altermagnet, since a translation takes one spin's atoms to the other's, which makes the two spins' bands the same at every k-point. Of the orders that were searched, the best altermagnet lies within 0.5 meV per Cu of it, which is too close to rank. That compares the best order of each sort on the structure and k-points of the search's rougher runs, and so leaves out what each gains by relaxing.", "The remaining notes are on the crystal's structure and ground state.", "The magnetic order is undecided, since the lowest states are too close to rank with confidence.", "The gap depends on the order: in r²SCAN+U and on the same k-points, another state, with a net moment of 2.0 μB per formula unit, has a gap that is 0.26 eV narrower."]}}